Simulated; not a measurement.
{"formula": "Fe2AlB2", "space_group": "Cmmm", "property": "phonon-limited electrical resistivity", "method": {"name": "Harmonic phonons and their coupling to each spin's electrons by linear response in PBEsol, without spin–orbit coupling, and then the Boltzmann equation with the spins held in the ground state's order, whose result our own script scales to the converged plasma energies", "program": "dft", "known_error": "It leaves out magnons and disorder of the spins, and in our tests it gave 0.24 to 0.79 times the measured resistivities of seven magnets that are ordered at 300 K, and Fe's current a polarisation of 21%, against 77% measured in a film (arXiv:2412.20531)."}, "notes": ["The mesh of phonons stands for a supercell 12 Å wide.", "The resistivity that is given without an axis is the inverse of the conductivity's mean over directions, any mean free path is a mean too, and each plasma energy a root mean square.", "The current is shared between the spins by Ziman's formula, as if only phonons scattered, and no collision flipped a spin.", "Magnons and disorder of the spins are left out. They add to the resistivity and mix the two spins' currents, the more so the nearer the ordering temperature is, which isn't calculated here.", "A magnet's phonons are interpolated plainly, with no correction from the mesh for the Fermi surface, which can put λ a fifth or more off.", "These numbers are for spins that are held in order, which can itself make directions differ. If the real crystal orders only below 300 K, or not at all, then at 300 K its current isn't polarised, and any disordered moments may scatter more than the phonons do.", "It's in PBEsol since the DFT code's linear response in r²SCAN doesn't take magnets.", "The remaining notes are on the crystal's structure and ground state.", "r²SCAN puts the magnetic metals Cr, Fe and Co too low in energy beside many of their compounds, so one that has been made can seem unstable, most of all where that element is among its competing phases.", "r²SCAN can give a metal moments that are too large, or that the real one lacks, and can choose the wrong order."], "caution": "The crystal's structure or ground state is in some doubt; see the notes after the results.", "values": {"resistivity_300K_microohm_cm": 32, "resistivity_by_axis_300K_microohm_cm": {"a": 28, "b": 47, "c": 26}, "current_weighted_mean_free_path_300K_nm": 5.8, "currents_spin_polarisation_towards_the_majority_percent": 81, "largest_size_of_that_polarisation_along_any_direction_percent": 84, "carriers_by_spin": {"majority": {"plasma_energy_eV": 3.5, "states_at_fermi_level_per_eV_per_atom": 0.23, "electron_phonon_coupling_lambda": 0.43, "transport_electron_phonon_coupling": 0.46}, "minority": {"plasma_energy_eV": 1.7, "states_at_fermi_level_per_eV_per_atom": 0.32, "electron_phonon_coupling_lambda": 0.84, "transport_electron_phonon_coupling": 0.95}}}, "measured": ["The measured Curie temperature is 280 K, from an Arrott plot, on a polycrystal (Sharma et al., arXiv:2008.00057, 2020).", "Measured: resistivity 230 μΩ cm (polycrystal, 295 K)."], "structure": {"cell": {"a": 2.89, "b": 10.939, "c": 2.864}, "sites": [["Fe", "4i", 0, 0.1472, 0], ["Al", "2c", 0.5, 0, 0.5], ["B", "4j", 0, 0.2943, 0.5]], "relaxed_in": "r²SCAN", "starting_structure": "a measured one from the Crystallography Open Database"}, "ground_state": {"method": "r²SCAN", "program": "dft", "energy_above_hull_meV_per_atom": 5, "magnetic_order": "ferromagnetic"}, "notes_on_the_results": {"notes": ["The values aren't for the structure given, but for the one to which it relaxes again in PBEsol, where its volume is 2.0% smaller and its cell's proportions change by 3%. The moments within its atoms' spheres are 26% smaller than the ground state's, and its net moment is 2.35 μB per formula unit, against the ground state's 2.99.", "Any mean free path isn't scaled to the converged plasma energies, and its convergence wasn't checked. With an eighth of the points on the mesh for the Fermi surface, the resistivity differs by up to 2%. For any spin that carries much of the current, the full mesh's density of states is within 3% of the converged one. The phonons' own mesh wasn't refined. The phonons were calculated directly at only some of the wavevectors that would double the primitive cell, so an instability there could be missed. They are only interpolated at q = (0.5, 0.5, 0) and q = (0.5, 0.5, 0.5) in the reciprocal axes of the cell that is given.", "The remaining notes are on the crystal's structure and ground state.", "The crystal lies 5 meV per atom above another structure of this formula, one from our own calculations in space group Pbam."]}, "run_times": {"this_property": ["PBEsol single point, 2 runs (5 atoms, spin-polarised): 6 s (224 k-points) and 13 s (1,944 k-points) on 4 vCPUs (AMD EPYC).", "PBEsol relaxation (5 atoms, 800 k-points, spin-polarised, 8 steps): 20 s on 4 vCPUs (AMD EPYC).", "PBEsol DFPT electron–phonon coupling with its ground state and Boltzmann resistivity (5 atoms, 864 k-points, 32-point q-mesh, 16,384-point fine k- and q-mesh, spin-polarised): 17 min on 60 vCPUs (Intel Xeon).", "Together these used 17 vCPU-hours."]}}